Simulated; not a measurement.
{"formula": "Ca8N5", "space_group": "F-43m", "property": "orbital make-up of the electronic states", "method": {"name": "r²SCAN, with Löwdin's projections of the states", "program": "our DFT code", "known_error": "In our tests on 61 crystals, our DFT code and VASP agreed within 0.05 eV on a centre and 1 point on a share nine times in ten, but another choice of orbitals often changes a share by 10 to 60% of itself, and typically moves a centre by 0.1 eV, or by 0.3 for an early metal's d and 0.7 for a metal's p."}, "notes": ["Our DFT code projects the states on free atoms' orbitals, made orthogonal by Löwdin's method, and our own script averages over energy, so counts and shares are approximate.", "A shell's centre is the mean energy of the middle 80% of its filled states, over all its element's atoms, and its marks are the means around their 10% and 90% points. Its count includes its share of the bonds, so a formally empty shell has one too.", "What a shell has below the lowest energy that is counted, as in the 2s bands of N, O and F, is left out, so its count can be short.", "Energies are from the valence-band top, and states are counted down to −12 eV. A shell may have gaps between its marks, so its centre is a mean and needn't be a level. Weight in a distant band can pull a mark far out, and the centre too.", "The shares of the highest filled and the lowest empty state are means over any states that are degenerate with them. Those within 0.3 eV can differ, since a flatter band nearby can outweigh that state.", "The empty d shell of Ca is projected on for the shares, and not for the counts.", "The d shell of Ca is wide enough to take in part of the neighbours' states, so its weight in the filled states can be too high.", "The remaining notes are on the crystal's structure and ground state.", "r²SCAN can choose the wrong magnetic order, or give one to a crystal that really has none."], "caution": "Some of these results are doubtful; see the notes after them.", "values": {"filled_shells": {"N 2p": {"electrons_per_atom": 4.8, "centre_eV": -0.94, "lower_mark_eV": -1.8, "upper_mark_eV": -0.5}}, "shares_within_0.3_eV_of_the_valence_band_top_percent": {"N 2p": 42, "Ca 3d": 28, "the rest": 30}, "shares_within_0.3_eV_of_the_conduction_band_bottom_percent": {"Ca 3d": 23, "N 2p": 21, "the rest": 56}, "shares_of_the_highest_filled_state_percent": {"N 2p": 43, "Ca 3d": 30, "the rest": 28}, "shares_of_the_lowest_empty_state_percent": {"N 2p": 20, "Ca 3d": 16, "the rest": 64}}, "structure": {"cell": {"a": 10.195}, "sites": [["Ca", "16e", 0.1349, 0.1349, 0.1349], ["Ca", "16e", 0.6093, 0.6093, 0.6093], ["N", "4a", 0, 0, 0], ["N", "16e", 0.3776, 0.3776, 0.3776]], "relaxed_in": "r²SCAN", "starting_structure": "a calculated one from the Alexandria database"}, "ground_state": {"method": "r²SCAN", "program": "our DFT code", "energy_above_hull_meV_per_atom": 44, "magnetic_order": "antiferromagnetic"}, "notes_on_the_results": {"notes": ["The rest of the states lies in shells that aren't named, such as most elements' outer s, or in no orbital, as between the atoms. At the conduction-band bottom it is so large that the named shells are a poor description. Most metals' empty p shells aren't projected on, so their neighbours' counts and shares take in part of that weight.", "The remaining notes are on the crystal's structure and ground state.", "Each spin is spread over several atoms or lies between them. The spin density's absolute value adds up to 0.99 μB per formula unit, and the moments within atomic spheres, without their signs, to 0.19. The state that counts as parallel spins has a net moment of 1.00 μB per formula unit."]}, "run_times": {"this_property": ["Our DFT code, r²SCAN single point with density of states, 2 runs (26 atoms, 5×5×5 k-mesh, 9×9×9 k-mesh for the density of states, spin-polarised): 2.5 to 3.6 min each on 16 vCPUs (Intel Xeon).", "Of these, the runs added for the analysis of the shells (methods run: r²SCAN) used 58 vCPU-minutes.", "A calculation may also rest on runs that weren't added for it."]}}